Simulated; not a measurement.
{"formula": "ScMg2In4", "space_group": "Cmmm", "property": "plasma frequency and Fermi velocity", "method": {"name": "r²SCAN", "program": "The DFT code and BoltzTraP2 26.3.1", "known_error": "In our tests on 28 metals, its plasma frequencies missed the measured ones by 13% in the median and were mostly too high, most of all in the magnets Fe and FeSn, at 1.7 and 2.6 times the measured."}, "notes": ["BoltzTraP2 interpolated the bands from 1402 irreducible k-points. The sums over the Fermi surface are at 300 K, without spin–orbit coupling. The plasma frequency is Drude's, unscreened. All electrons are taken to have one mean free path λ, which isn't calculated. Correlations that make electrons heavier are left out."], "structure": {"cell": {"a": 8.426, "b": 9.021, "c": 4.493}, "sites": [["Sc", "2a", 0, 0, 0], ["Mg", "4h", 0.2905, 0, 0.5], ["In", "4e", 0.25, 0.25, 0], ["In", "4j", 0, 0.2263, 0.5]], "relaxed_in": "r²SCAN", "starting_structure": "a calculated one from the Alexandria database"}, "values": {"plasma_frequency_eV": 4.73, "rms_fermi_velocity_1e5_m_per_s": 7.3, "resistivity_times_mean_free_path_1e-16_ohm_m2": 17.0, "lowest_plasma_frequency_eV": 4.2, "highest_plasma_frequency_eV": 5.05, "resistivity_times_mean_free_path_along_best_axis_1e-16_ohm_m2": 14.8, "resistivity_times_mean_free_path_along_worst_axis_1e-16_ohm_m2": 20.9}, "ground_state": {"method": "r²SCAN", "program": "dft", "energy_above_hull_meV_per_atom": 65, "magnetic_order": "none"}, "notes_on_the_results": {"notes": ["The plasma frequency is 5.05 eV along c, 4.90 along a and 4.20 along b, with a root mean square of 4.73. On their own k-mesh, these sums have 0.39 states per eV and atom at the Fermi level.", "The resistivity times λ is 14.8 × 10⁻¹⁶ Ω m² along c, 16.6 along a and 20.9 along b, with a harmonic mean of 17.0."]}, "run_times": {"this_property": ["r²SCAN single point with band energies (7 atoms, 250 k-points, bands at 84 k-points): 21 s on 4 vCPUs (Intel Xeon).", "r²SCAN single point with band energies, 6 runs (7 atoms, 250 k-points): from 8 s (bands at 215 k-points) to 31 s (bands at 1,402 k-points) on 16 vCPUs (Intel Xeon), summing to 1.7 min.", "BoltzTraP2, band interpolation and Boltzmann transport, 4 runs (7 atoms, 6 bands): from 7 s (215 irreducible k-points) to 16 s (1,402 irreducible k-points) on 4 vCPUs (Intel Xeon), summing to 40 s.", "Together these used 31 vCPU-minutes."]}}